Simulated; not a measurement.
{"formula": "Ag5Bi2Br12", "space_group": "P-1", "property": "orbital make-up of the electronic states", "method": {"name": "r²SCAN+rVV10, with Löwdin's projections of the states", "program": "our DFT code", "known_error": "In our tests on 61 crystals, our DFT code and VASP agreed within 0.05 eV on a centre and 1 point on a share nine times in ten, but another choice of orbitals often changes a share by 10 to 60% of itself, and typically moves a centre by 0.1 eV, or by 0.3 for an early metal's d and 0.7 for a metal's p."}, "notes": ["Our DFT code projects the states on free atoms' orbitals, made orthogonal by Löwdin's method, and our own script averages over energy, so counts and shares are approximate.", "A shell's centre is the mean energy of the middle 80% of its filled states, over all its element's atoms, and its marks are the means around their 10% and 90% points. Its count includes its share of the bonds, so a formally empty shell has one too.", "Energies are from the Fermi level, and states are counted down to −12 eV, or −17 for Bi 6s, Bi 6p and Br 4p. A shell may have gaps between its marks, so its centre is a mean and needn't be a level. Weight in a distant band can pull a mark far out, and the centre too.", "Densities of states are of both spins, and are converged to about 5%, except beside narrow peaks and in dips. Those at the Fermi level are averaged over about 0.1 eV, so beside a steep edge they take in its tail.", "The rest of the states lies in shells that aren't named, such as most elements' outer s, or in no orbital, as between the atoms. Most metals' empty p shells aren't projected on, so their neighbours' counts and shares take in part of that weight.", "These states are calculated without spin–orbit coupling, which would split Bi 6p and Br 4p."], "caution": "The crystal's structure or ground state is in some doubt; see the notes after the results.", "structure": {"cell": {"a": 7.47, "b": 8.018, "c": 9.727, "alpha": 89.83, "beta": 100.54, "gamma": 105.81}, "sites": [["Ag", "1a", 0, 0, 0], ["Ag", "2i", 0.3499, 0.584, 0.8447], ["Ag", "2i", 0.3923, 0.0907, 0.8354], ["Bi", "2i", 0.0043, 0.2549, 0.5005], ["Br", "2i", 0.0812, 0.5226, 0.3044], ["Br", "2i", 0.0952, 1.0235, 0.3144], ["Br", "2i", 0.2448, 0.8097, 0.0088], ["Br", "2i", 0.2732, 0.3051, 0.0145], ["Br", "2i", 0.3882, 0.3518, 0.6453], ["Br", "2i", 0.3808, 0.8378, 0.6412]], "relaxed_in": "r²SCAN+rVV10", "starting_structure": "a calculated one from the Alexandria database"}, "values": {"filled_shells": {"Ag 4d": {"electrons_per_atom": 9.9, "centre_eV": -2.64, "lower_mark_eV": -4.0, "upper_mark_eV": -1.0}, "Bi 6s": {"electrons_per_atom": 2.0, "centre_eV": -10.41, "lower_mark_eV": -13.6, "upper_mark_eV": -3.7}, "Bi 6p": {"electrons_per_atom": 2.0, "centre_eV": null, "lower_mark_eV": null, "upper_mark_eV": -2.8}, "Br 4p": {"electrons_per_atom": 5.4, "centre_eV": -2.66, "lower_mark_eV": -4.5, "upper_mark_eV": -0.8}}, "states_at_the_fermi_level_per_eV_per_atom": 0.23, "mean_states_per_eV_per_atom_in_ranges_from_the_fermi_level": {"−1.5 to 0 eV": 0.83, "−0.3 to 0 eV": 0.34, "0 to 0.3 eV": 0.17, "0 to 1.5 eV": 0.034}, "shares_at_the_fermi_level_percent": {"Br 4p": 63, "Ag 4d": 35, "the rest": 2}, "states_at_the_fermi_level_per_eV_per_atom_of_its_element": {"Ag 4d": 0.31, "Bi 6s": 0.001, "Bi 6p": 0.006, "Br 4p": 0.23}}, "ground_state": {"method": "r²SCAN+rVV10", "program": "our DFT code", "energy_above_hull_meV_per_atom": 25, "magnetic_order": "none"}, "notes_on_the_results": {"notes": ["Part of Bi 6p lies far down, among the s bands, which pull its lower mark down to −13.5 eV, and can pull its centre too, which comes out at −5.01 eV, so neither is given as a value.", "Within 1.5 eV of the Fermi level the density of states, per eV and atom and averaged over about 0.1 eV, is highest (1.17) at −0.45 eV. It stays above half of that from −0.72 to −0.23 eV. Within 1.5 eV of the Fermi level it is lowest (0.000) at +1.10 eV.", "The remaining notes are on the crystal's structure and ground state.", "The crystal's relaxation moved far from the starting structure.", "In our runs, under 1% of the halogen-rich crystals that began from a measured structure were metals without moments. So the real crystal may distort, split its valences or take moments, and have a gap, though HSE06 seldom opened one in such a metal's own structure."]}, "run_times": {"this_property": ["Our DFT code, r²SCAN+rVV10 single point with density of states (19 atoms, 100 k-points, 630-point k-mesh for the density of states): 3.0 min on 16 vCPUs (Intel Xeon)."]}}